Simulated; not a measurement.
{"formula": "TaW", "space_group": "Cm", "property": "electron–phonon coupling and superconductivity", "method": {"name": "Harmonic phonons and their coupling to the electrons by linear response in PBEsol, with spin–orbit coupling, and then the isotropic Eliashberg equations, with an assumed μ* of 0.13, the conventional value (arXiv:cond-mat/9604124), which we take at the phonons' root mean square energy", "program": "dft", "known_error": "In our tests on 11 heavy superconductors it gave 0.4 to 3.4 times the measured transition temperatures, and typically 0.8 times."}, "notes": ["The mesh of phonons stands for a supercell 12 Å wide. The electrons' smearing of 0.4 eV, with which the phonons were calculated, can hide a weak charge-density wave. For the sums over the Fermi surface, the phonons and their coupling were interpolated onto a much denser mesh.", "With an eighth of the points on the mesh for the Fermi surface, λ comes out within 1%. The full mesh's density of states is within 3% of the converged one. The phonons' own mesh wasn't refined. At q = (0, 0, 0.5), q = (0.5, 0.5, 0) and q = (1, 0, −0.5) in the reciprocal axes of the cell that is given, where a distortion would double the primitive cell, the phonons are merely interpolated, so an instability there could be missed.", "A transition temperature of zero means that none was found down to 0.1 K.", "It's in PBEsol since we don't run r²SCAN's linear response with spin–orbit coupling."], "caution": "Some of these results are doubtful; see the notes after them.", "structure": {"cell": {"a": 10.266, "b": 3.217, "c": 6.451, "beta": 108.47}, "sites": [["Ta", "2a", 0, 0, 0], ["Ta", "2a", 0.0006, 0, 0.4938], ["Ta", "2a", 0.3249, 0, 0.659], ["W", "2a", 0.3265, 0, 0.1595], ["W", "2a", 0.6661, 0, 0.8334], ["W", "2a", 0.6676, 0, 0.3266]], "relaxed_in": "r²SCAN", "starting_structure": "a calculated one from the Alexandria database"}, "values": {"electron_phonon_coupling_lambda": 0.3, "lambda_by_the_element_that_moves": {"Ta": 0.15, "W": 0.15}, "three_lowest_branches_share_of_lambda_percent": 22, "most_strongly_coupled_share_of_the_zone_that_gives_half_of_lambda_percent": 43, "superconducting_temperature_K": 0.0, "superconducting_temperature_at_other_mu_star_K": {"0.10": 0, "0.16": 0}, "superconducting_temperature_anisotropic_K": 0.0, "sommerfeld_coefficient_with_phonon_enhancement_mJ_per_K2_per_mol_of_formula_units": 3.8, "states_of_both_spins_at_fermi_level_per_eV_per_atom": 0.63, "plasma_energy_eV": 6.7, "root_mean_square_fermi_speed_1e6_m_per_s": 0.67, "coupling_weighted_logarithmic_mean_phonon_energy_meV": 17, "coupling_weighted_root_mean_square_phonon_energy_meV": 18, "lambda_times_mean_square_phonon_energy_meV2": 100, "phonon_energy_below_which_half_of_lambda_lies_meV": 18, "highest_phonon_energy_meV": 26}, "ground_state": {"method": "r²SCAN", "program": "dft", "energy_above_hull_meV_per_atom": 13, "magnetic_order": "none"}, "notes_on_the_results": {"notes": ["The values aren't for the structure given, but for the one to which it relaxes again in PBEsol without spin–orbit coupling, where its volume is 1.8% smaller.", "The density of states is averaged over much less than 0.1 eV, and a mean over that range differs from it.", "The remaining notes are on the crystal's structure and ground state.", "The crystal lies 13 meV per atom above another structure of this formula, one from OQMD in space group Imma."]}, "run_times": {"this_property": ["PBEsol single point, 2 runs (6 atoms): 10 s (108 k-points) and 37 s (972 k-points) on 4 vCPUs (Intel Xeon).", "PBEsol relaxation (6 atoms, 432 k-points, 6 steps): 16 s on 16 vCPUs (Intel Xeon).", "PBEsol+SOC DFPT electron–phonon coupling with its ground state, Boltzmann resistivity and Eliashberg equations (6 atoms, 432 k-points, 16-point q-mesh, 8,192-point fine k- and q-mesh): 4.0 h on 60 vCPUs (Intel Xeon).", "Together these used 242 vCPU-hours."]}}